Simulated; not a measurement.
{"formula": "EuPt4Hg", "space_group": "F-43m", "property": "orbital make-up of the electronic states", "method": {"name": "r²SCAN, with Löwdin's projections of the states", "program": "our DFT code", "known_error": "In our tests on 61 crystals, our DFT code and VASP agreed within 0.05 eV on a centre and 1 point on a share nine times in ten, but another choice of orbitals often changes a share by 10 to 60% of itself, and typically moves a centre by 0.1 eV, or by 0.3 for an early metal's d and 0.7 for a metal's p."}, "notes": ["Our DFT code projects the states on free atoms' orbitals, made orthogonal by Löwdin's method, and our own script averages over energy, so counts and shares are approximate.", "A shell's centre is the mean energy of the middle 80% of its filled states, over all its element's atoms, and its marks are the means around their 10% and 90% points. Its count includes its share of the bonds, so a formally empty shell has one too.", "Energies are from the Fermi level, and states are counted down to −12 eV, or −17 for Eu 5d and Hg 5d. A shell may have gaps between its marks, so its centre is a mean and needn't be a level. Weight in a distant band can pull a mark far out, and the centre too.", "Densities of states are of both spins, and are converged to about 5%, except beside narrow peaks and in dips. Those at the Fermi level are averaged over about 0.1 eV, so beside a steep edge they take in its tail.", "The rest of the states lies in shells that aren't named, such as most elements' outer s, or in no orbital, as between the atoms. Most metals' empty p shells aren't projected on, so their neighbours' counts and shares take in part of that weight.", "The d shell of Eu is wide enough to take in part of the neighbours' states, so its weight in the filled states and at the Fermi level can be too high.", "The remaining notes are on the crystal's structure and ground state.", "r²SCAN puts Eu's filled 4f levels too high, which narrows the gap of a compound of divalent Eu or closes it, and its volume can be 5% too small. It also binds trivalent Eu too weakly, by about 0.6 eV for each Eu atom beyond its usual error, in our test against measurement.", "r²SCAN can choose the wrong magnetic order in a metal."], "caution": "The crystal's structure or ground state is in some doubt; see the notes after the results.", "structure": {"cell": {"a": 7.632}, "sites": [["Eu", "4a", 0, 0, 0], ["Pt", "16e", 0.6245, 0.6245, 0.6245], ["Hg", "4c", 0.25, 0.25, 0.25]], "relaxed_in": "r²SCAN", "starting_structure": "a calculated one from the Open Quantum Materials Database"}, "values": {"filled_shells": {"Eu 5d": {"electrons_per_atom": 2.2, "centre_eV": -3.26, "lower_mark_eV": -6.6, "upper_mark_eV": -0.7}, "Eu 4f": {"electrons_per_atom": 6.7, "centre_eV": -0.31, "lower_mark_eV": -0.7, "upper_mark_eV": -0.1}, "Pt 5d": {"electrons_per_atom": 9.0, "centre_eV": -2.97, "lower_mark_eV": -5.4, "upper_mark_eV": -1.0}, "Hg 5d": {"electrons_per_atom": 9.9, "centre_eV": -7.22, "lower_mark_eV": -7.4, "upper_mark_eV": -6.1}}, "states_at_the_fermi_level_per_eV_per_atom": 0.87, "mean_states_per_eV_per_atom_in_ranges_from_the_fermi_level": {"−1.5 to 0 eV": 1.75, "−0.3 to 0 eV": 2.43, "0 to 0.3 eV": 0.53, "0 to 1.5 eV": 0.36}, "shares_at_the_fermi_level_percent": {"Eu 4f": 61, "Pt 5d": 29, "Eu 5d": 3, "the rest": 7}, "states_at_the_fermi_level_per_eV_per_atom_of_its_element": {"Eu 5d": 0.16, "Eu 4f": 3.19, "Pt 5d": 0.37, "Hg 5d": 0.007}}, "ground_state": {"method": "r²SCAN", "program": "our DFT code", "energy_above_hull_meV_per_atom": 0, "magnetic_order": "antiferromagnetic"}, "notes_on_the_results": {"notes": ["Within 1.5 eV of the Fermi level the density of states, per eV and atom and averaged over about 0.1 eV, is highest (3.04) at −0.25 eV. It stays above half of that from −0.58 to −0.03 eV. Within 1.5 eV of the Fermi level it is lowest (0.25) at +1.15 eV.", "These states are calculated without spin–orbit coupling, which would split Eu 4f, Hg 5d and Pt 5d.", "The remaining notes are on the crystal's structure and ground state.", "Spin–orbit coupling takes the ground state's density of states at the Fermi level from 0.87 to 1.05 per eV per atom. So large a change may come from a sharp peak, and is then unreliable."]}, "run_times": {"this_property": ["Our DFT code, r²SCAN single point with density of states (12 atoms, 8×8×8 k-mesh, 14×14×14 k-mesh for the density of states, spin-polarised): 6.2 min on 16 vCPUs (Intel Xeon)."]}}